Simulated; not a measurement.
{"formula": "Sc3Pt2AuIn3", "space_group": "P-62m", "property": "Bader charges", "method": {"name": "r²SCAN, with Bader's analysis of the density", "program": "our DFT code", "known_error": "In our tests on over 100 crystals, our DFT code's and VASP's mean charges of an element differed by 0.01 e in the median, and by about 0.3 e at most, in perchlorates, where our DFT code's match a calculation with all the electrons."}, "notes": ["A Bader charge is not an oxidation state: in a salt it's usually smaller, and in an alloy it also counts how the atoms share the space.", "Our own script averages the atoms' charges, and gives any maximum of the density on a bond between two like atoms of a non-metal or metalloid to those atoms.", "Electrons between the atoms, as in an electride, count as an atom's unless the density has a maximum there.", "The values leave out spin–orbit coupling."], "structure": {"cell": {"a": 7.681, "c": 3.451}, "sites": [["Sc", "3f", 0.3973, 0, 0], ["Pt", "2d", "1/3", "2/3", 0.5], ["Au", "1a", 0, 0, 0], ["In", "3g", 0.7183, 0, 0.5]], "relaxed_in": "r²SCAN", "starting_structure": "a calculated one from the Open Quantum Materials Database"}, "values": {"mean_charges_e": {"Sc": 1.62, "Pt": -1.86, "Au": -1.39, "In": 0.08}, "mean_basin_volumes_Å3": {"Sc": 11.4, "Pt": 27.7, "Au": 24.7, "In": 20.7}}, "ground_state": {"method": "r²SCAN", "program": "our DFT code", "energy_above_hull_meV_per_atom": 2, "magnetic_order": "none"}, "run_times": {"this_property": ["Our DFT code, r²SCAN single point with Bader charges (9 atoms, 686 k-points): 43 s on 4 vCPUs (AMD EPYC)."]}}